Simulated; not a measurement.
{"formula": "ZnRhF5", "space_group": "C2/c", "property": "refractive index and optical absorption", "method": {"name": "r²SCAN by independent particles, moved to HSE06's gap, without excitons, local fields, phonons or spin–orbit coupling", "program": "dft"}, "notes": ["If this gap lies between the filled and the empty d levels of Rh, excitations within that shell can absorb light far below it.", "The onsets share the error of HSE06's gap. In our tests on 13 compounds of Ru, Rh or Os without moments, to which it gave under 2.3 eV, HSE06's gap was always wider than the measured one, by 0.35 eV on average.", "Coordinates of k are in the reciprocal axes of the conventional cell.", "The remaining notes are on the crystal's structure and ground state.", "In our tests on compounds of Rh, Ir, Pd, Pt or Au with oxygen or a halogen, the gap in r²SCAN was typically 30 to 50% narrower than HSE06's, which may itself be too wide."], "caution": "Some of these results are doubtful; see the notes after them.", "structure": {"cell": {"a": 8.333, "b": 6.293, "c": 7.351, "beta": 114.21}, "sites": [["Zn", "4e", 0, 0.4811, 0.25], ["Rh", "4a", 0, 0, 0], ["F", "4e", 0, 0.1179, 0.25], ["F", "8f", -0.035, 0.3059, 0.5337], ["F", "8f", 0.2482, 0.5662, 0.8546]], "relaxed_in": "r²SCAN", "starting_structure": "a calculated one from the Alexandria database"}, "values": {"refractive_index_at_long_wavelengths": 1.7, "electronic_permittivity": 2.9, "refractive_index_at_589_nm": 1.74, "refractive_index_at_589_nm_by_polarisation": {"at 6° from a": 1.72, "along b": 1.73, "nearly perpendicular to the ab plane": 1.77}, "birefringence_at_long_wavelengths": 0.033, "birefringence_at_589_nm": 0.048, "abbe_number": 26, "onset_of_direct_absorption_at_1_per_μm_eV": 4.0, "onset_above_band_gap_eV": 0.77, "onset_of_direct_absorption_at_10_per_μm_eV": 4.21, "direct_absorption_at_589_nm_per_μm": 0, "efficiency_of_an_ideal_solar_cell_0.5_μm_thick_by_direct_absorption_percent": 0.3}, "ground_state": {"method": "r²SCAN", "program": "dft", "energy_above_hull_meV_per_atom": 71, "magnetic_order": "none"}, "notes_on_the_results": {"notes": ["The shift to HSE06's gap, of 1.86 eV, is probably set by d or f levels. It would then be false for the other transitions, and this spectrum far from the real one.", "Every transition is moved up by 1.86 eV, which makes the least direct gap 3.23 eV, as in HSE06. That is also its band gap.", "The transition across r²SCAN's least direct gap, at the zone-boundary point k = (1, 0, 0), is forbidden or nearly so: its Kane energy 2|p|²/m is under 0.01 eV. No transition at that point up to 3.0 eV higher has a mean Kane energy of 1 eV.", "Direct absorption that is under 1 per μm, but can still matter in a thick piece, begins at the least direct gap of 3.23 eV.", "Some polarisation reaches 1 per μm at 3.95 eV, and at 4.15 eV all of them do, a spread of 0.20 eV. The first polarisation lies along c and the last along b, 90° apart.", "Up to 10 eV, the mean ε₂, smoothed by 0.1 eV, has peaks of 1.8 at 4.4 eV, 3.4 at 7.8 eV and 1.8 at 9.1 eV.", "The shift exceeds the gap that it corrects, so the strength of the absorption near the edge is uncertain.", "The remaining notes are on the crystal's structure and ground state.", "The crystal's relaxation moved far from the starting structure."], "on_the_method": {"known_error": "In our test on pyrite, in which so large a shift was set by d levels, this method put the edge of absorption over 1 eV too high."}}, "run_times": {"this_property": ["HSE06 single point with band energies (14 atoms, 98 k-points, bands at 4 k-points): 23 s on 16 vCPUs (AMD EPYC).", "r²SCAN single point with independent-particle optics (14 atoms, 120 k-points, 60-point k-mesh for the optics, 114 bands, k·p interpolation between the k-points): 58 s on 4 vCPUs (AMD EPYC).", "r²SCAN single point with independent-particle optics (14 atoms, 120 k-points, 1 k-point for the optics, 29 empty bands): 22 s on 4 vCPUs (AMD EPYC).", "Together these used 11 vCPU-minutes."]}}